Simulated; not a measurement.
{"formula": "TiNbRhAu", "space_group": "P4mm", "property": "plasma frequency and Fermi velocity", "method": {"name": "r²SCAN", "program": "The DFT code and BoltzTraP2 26.3.1", "known_error": "In our tests on 28 metals, its plasma frequencies missed the measured ones by 13% in the median and were mostly too high, most of all in the magnets Fe and FeSn, at 1.7 and 2.6 times the measured."}, "notes": ["BoltzTraP2 interpolated the bands from 288 irreducible k-points. The sums over the Fermi surface are at 300 K, without spin–orbit coupling. The plasma frequency is Drude's, unscreened. All electrons are taken to have one mean free path λ, which isn't calculated. Correlations that make electrons heavier are left out.", "These are the figures of the magnetic order that is given, and can change much with that order."], "caution": "The crystal's structure or ground state is in some doubt; see the notes after the results.", "structure": {"cell": {"a": 2.865, "c": 7.861}, "sites": [["Ti", "1a", 0, 0, 0], ["Nb", "1a", 0, 0, 0.4643], ["Rh", "1b", 0.5, 0.5, 0.2207], ["Au", "1b", 0.5, 0.5, 0.7373]], "relaxed_in": "r²SCAN", "starting_structure": "a calculated one from the Alexandria database"}, "values": {"plasma_frequency_eV": 5.25, "rms_fermi_velocity_1e5_m_per_s": 4.06, "resistivity_times_mean_free_path_1e-16_ohm_m2": 7.91, "lowest_plasma_frequency_eV": 4.48, "highest_plasma_frequency_eV": 5.6, "resistivity_times_mean_free_path_along_best_axis_1e-16_ohm_m2": 6.92, "resistivity_times_mean_free_path_along_worst_axis_1e-16_ohm_m2": 11.0, "spin_polarisation_of_current_percent": 3}, "ground_state": {"method": "r²SCAN", "program": "dft", "energy_above_hull_meV_per_atom": 92, "magnetic_order": "ferromagnetic", "kind_of_order_is_decided_in_this_method": false}, "notes_on_the_results": {"notes": ["The plasma frequency is 5.60 eV in the ab plane and 4.48 along c, with a root mean square of 5.25.", "The resistivity times λ is 6.92 × 10⁻¹⁶ Ω m² in the ab plane and 11.0 along c, with a harmonic mean of 7.91.", "The mean plasma frequency is 3.76 eV for the majority spin and 3.67 eV for the minority spin, which add in squares. In these sums the two spins have 0.65 and 0.38 states per eV and atom, with root-mean-square velocities of 3.66 and 4.68 × 10⁵ m/s. With one relaxation time, the current's spin polarisation is 3%, in favour of the majority spin.", "The remaining notes are on the crystal's structure and ground state.", "The magnetic order is undecided, since the lowest states are too close to rank with confidence. DFT often gives a metal weak moments that the real one lacks, so this one's may not be real."]}, "run_times": {"this_property": ["r²SCAN single point with band energies, 3 runs (4 atoms, 3,456 k-points, spin-polarised): from 14 s (bands at 320 k-points) to 30 s (bands at 288 k-points) on 16 vCPUs, summing to 66 s.", "BoltzTraP2, band interpolation and Boltzmann transport, 2 runs (4 atoms, 9 bands): 11 s (115 irreducible k-points) and 12 s (288 irreducible k-points) on 4 vCPUs (AMD EPYC).", "Together these used 19 vCPU-minutes."]}}